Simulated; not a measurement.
{"formula": "CsWH2Cl8", "space_group": "P-1", "property": "relaxed structure and formation energy", "method": {"name": "r²SCAN+U+rVV10 (U = 3 eV on W)", "program": "dft", "known_error": "On oxides and halides with a U in our tests, it missed measured formation enthalpies by 0.03 eV per atom and volumes by 2% on average. Its competing phases and elements may have used any of our builds. Put on one zero, their energies agreed within 0.13 meV per atom in nine of ten, but about one magnetic run in fifty ended in another state."}, "notes": ["The values with spin–orbit coupling rest on a further run, with no atom moved and the spins started along c. All the others leave it out.", "The hull is built from a list of measured and predicted phases of these elements, in the same method. Most of those were relaxed by a learned potential and then loosely by DFT, which in a few left the potential's cell as it was.", "The energies of the metals with a U, and of O₂, F₂ and Cl₂, each have a shift that is fitted to measured formation enthalpies.", "A label such as Cl1 counts that element's sites, in the structure's order.", "The formation energy is relative to bcc Cs, W's fitted energy, H₂ molecules and Cl₂'s fitted energy.", "Our list of phases has no other structure of this formula, so none was compared.", "Its gap is called direct or indirect in the zone of the magnetic cell, which is twice as large as the crystal's primitive cell and folds its bands.", "The formation energy isn't corrected for spin–orbit coupling.", "The magnetic orders were compared without spin–orbit coupling, which is strong on W, and can change which is lowest.", "r²SCAN+U+rVV10 can choose the wrong magnetic order, or give one to a crystal that really has none.", "A U can give moments to a compound with one d electron that really has none, as it does the metal SrVO₃, and VO₂, whose ions really pair."], "caution": "Some of these results are doubtful; see the notes after them.", "structure": {"cell": {"a": 6.311, "b": 6.208, "c": 8.819, "alpha": 91.59, "beta": 60.84, "gamma": 81.73}, "sites": [["Cs", "1a", 0, 0, 0], ["W", "1b", 0, 0, 0.5], ["H", "2i", 0.5404, 0.617, 0.2781], ["Cl", "2i", 0.0101, 0.3037, 0.6532], ["Cl", "2i", 0.3056, 0.1048, 0.242], ["Cl", "2i", 0.3074, 0.7883, 0.5423], ["Cl", "2i", 0.3316, 0.4486, 0.8892]], "relaxed_in": "r²SCAN+U+rVV10 (U = 3 eV on W)", "before_relaxation": {"source": "a calculated one from the Alexandria database", "space_group": "P-1", "cell": {"a": 6.7, "b": 6.722, "c": 9.551, "alpha": 74.76, "beta": 74.34, "gamma": 73.88}, "sites": [["Cs", "1a", 0, 0, 0], ["W", "1b", 0, 0, 0.5], ["H", "2i", 0.462, 0.7254, 0.2624], ["Cl", "2i", 0.0845, 0.2225, 0.616], ["Cl", "2i", 0.1097, 0.2136, 0.268], ["Cl", "2i", 0.3472, 0.7892, 0.4852], ["Cl", "2i", 0.4671, 0.2995, 0.8761]]}}, "values": {"formation_energy_eV_per_atom": -1.106, "energy_above_hull_meV_per_atom": 5, "band_gap_eV": 1.47, "gap_is_direct": false, "least_direct_gap_eV": 1.5, "density_g_per_cm3": 3.37, "volume_Å3_per_atom": 24.72, "magnetic_order": "antiferromagnetic", "kind_of_order_is_decided_in_this_method": true, "net_moment_μB_per_formula_unit": 0.0, "band_gap_with_spin_orbit_eV": 1.39, "dimensions_of_bonding": 3, "is_polar": false, "nearest_neighbours_Å": {"H–Cl": 1.31, "W–Cl": 2.32, "Cs–Cl": 3.58}, "neighbours": {"Cs": "12 Cl at 3.58 to 3.76 Å [CsCl₁₂ cuboctahedron]", "W": "6 Cl (2 at 2.32, 2 at 2.34 and 2 at 2.37 Å) [WCl₆ octahedron]", "H": "1 Cl at 1.31 Å, facing 1 Cl at 2.19 Å (Cl–H···Cl 169°)", "Cl1": "1 W at 2.32 Å and 1 Cs at 3.62 Å", "Cl2": "1 W at 2.34 Å and 2 Cs at 3.60 and 3.76 Å", "Cl3": "1 H at 2.19 Å (bonded to another atom), 1 W at 2.37 Å and 1 Cs at 3.62 Å", "Cl4": "1 H at 1.31 Å and 2 Cs at 3.58 and 3.60 Å (Cs–Cl–Cs 120°)"}, "lowest_mixture_of_other_formulas": [{"formula": "CsWCl6", "space_group": "C2/c", "share_of_atoms": 0.667, "formation_energy_eV_per_atom": -1.378, "structure_is_from": "the Materials Project"}, {"formula": "HCl", "space_group": "Cmc2_1", "share_of_atoms": 0.333, "formation_energy_eV_per_atom": -0.576, "structure_is_from": "the Materials Project"}], "energy_above_that_mixture_meV_per_atom": 5}, "notes_on_the_results": {"notes": ["DFT reaches this structure both by itself and after a learned potential has taken the relaxation's first steps. No distortion of lower symmetry was looked for, except any that an order of spins or orbitals brings, so the crystal may be unstable against one.", "The lowest orders that were compared lie within 1 meV per magnetic atom of each other, so in this method the crystal would order only below about 10 K, if at all, unless other pairs of spins couple more strongly.", "The crystal's relaxation moved far from the starting structure.", "The crystal's strongest bonds, judged by their lengths, formed layers before its relaxation, and now form a three-dimensional network. A bond that joins them, Cs–Cl, has shortened from 5.11 to 3.58 Å.", "Occupations of the d shells' natural orbitals, out of 1 for each spin, with U = 3 eV on W: W, majority 0.98, 0.46, 0.44, 0.32, 0.31 and minority 0.43, 0.42, 0.27 × 2, 0.20.", "The electrons with a U may settle in several states, and this is the lowest that a search found in this cell.", "The gap in r²SCAN+U+rVV10 may be too narrow, but a U on Mo or W can also open a gap in a crystal that is really a metal."]}, "run_times": {"relaxation_and_ground_state": ["The learned potential PET-MAD, first guess at the structure, which DFT may not use (12 atoms): 17 s on 4 vCPUs (AMD EPYC).", "r²SCAN+U+rVV10 single point, 28 runs (spin-polarised): from 4 s (12 atoms, 32 k-points, light settings) to 26 s (12 atoms, 60 k-points, light settings) on 16 vCPUs, summing to 6.2 min.", "r²SCAN+U+rVV10 single point, 2 runs (12 atoms, light settings): 9 s (30 k-points) and 14 s (24 k-points, spin-polarised) on 4 vCPUs (Intel Xeon).", "r²SCAN+U+rVV10 search for the lowest filling of the orbitals, 3 runs (spin-polarised, light settings): from 51 s (24 atoms, 6 k-points) to 10 min (12 atoms, 8 k-points) on 4 vCPUs (Intel Xeon), summing to 14 min.", "r²SCAN+U+rVV10 relaxation, 3 runs (12 atoms, spin-polarised): from 6 s (30 k-points, 2 steps) to 28 s (18 k-points, 14 steps) on 16 vCPUs (AMD EPYC), summing to 46 s.", "r²SCAN+U+rVV10 single point with band energies, 3 runs (24 atoms, spin-polarised): from 7 s (12 k-points, bands at 12 k-points) to 44 s (72 k-points, bands at 30 k-points) on 16 vCPUs, summing to 92 s.", "r²SCAN+U+rVV10+SOC single point with band energies (24 atoms, 12 k-points, bands at 12 k-points): 62 s on 16 vCPUs (Intel Xeon).", "Together these used 3.5 vCPU-hours."]}}